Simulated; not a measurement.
{"property": "core-level binding energies and their shifts (XPS)", "surface": "bare Si(100), with buckled dimers (p(2×2))", "species": "SiBr4 (silicon tetrabromide), after a reaction on the surface. It is split into Br3Si (bonded to the surface's Si) and Br (bonded to the surface's Si). Within the adsorbate 1 Br–Si bond opened.", "structure_from": "r²SCAN+rVV10 in our DFT code relaxed it, after a search with a learned potential. That search was for the whole adsorbate and met this product on the way, so other products may lie lower, and the barrier to it wasn't calculated. In that functional it lies at -2.89 eV from the clean slab and the free adsorbate.", "series": ["Core levels of the products of the adsorption of the compounds SiX4 on bare Si(100), with buckled dimers (p(2×2)), changing the ligands", "Core levels of the products of the adsorption of SiBr4 on Si(100), changing how the surface is ended"], "slab": "The slab was cut from the bulk crystal, with 7 atomic layers and an H-capped back. The lowest 2 layers and their H are held. Here its cell has 57 Si, 16 H and 4 Br in all, on 1.18 nm², which makes 0.85 of the added species per nm². The p(2×2) buckling stands in for the real face's closely related c(4×2).", "definition": "A binding energy is the energy that takes one electron out of that atom's core shell, with the other electrons relaxed and the nuclei held, as in the main line of an X-ray photoelectron spectrum (XPS). It counts from the clean face's vacuum level, with the substrate's own lines held where they are on the clean face, as spectra are aligned in practice. A measured spectrum counts from the sample's Fermi level, and so lies several eV lower, so it's the distances between the lines here, the substrate's included, that compare with one. A shift is this line less the other, so that a positive one is a higher binding energy. Its initial-state part is the change in the depth of the shell's Kohn–Sham level without a hole, and its final-state part is the rest, which is negative where the hole is better screened. Satellites, multiplets and vibrations are left out.", "method": "Plane-wave PAW DFT in VASP 6.6.1, in r²SCAN, HSE06 and PBEsol, all on that one structure, with a cutoff of 450 eV, real-space projectors, Gaussian smearing of 0.05 eV, a shifted 2×2 mesh, and the Coulomb kernel cut off across the vacuum. The PAW files are Si_GW, H and Br_GW. Each energy is the difference of two self-consistent total energies, with and without the hole (ΔSCF). The hole is spherical and has no spin, and the rest of the core is frozen. The runs have no spin. The electron leaves the slab. Our own classical correction turns the thin slab, with a hole in every cell, into a thick solid with one hole. It treats the hole as a charge in a layered dielectric (after Komsa and Pasquarello, Phys. Rev. Lett. 110, 095505, 2013), whose permittivity is the slab's own answer to a field in r²SCAN. With a hole the bands' fillings are held, with few or no empty bands, so VASP's warnings of too few bands and of their order are expected. The energy is minimised until a step gains under 3 meV, or for at most 16 steps (twice, if those still gain over 30), in PBEsol from the ground state's orbitals, and then in each other functional from the last one's. That aims at the state which grows out of the ground state, though where the hole pulls an empty level down, electrons can drift into it. HSE06 took one point of that mesh, plus r²SCAN's change from there to the whole mesh. Charges are Bader's, from critic2, and count the hole's own. They're only a rough guide to a shift, since a hole makes its atom's basin swell, and the border between two atoms of one element moves easily. So a species' gain of Bader electrons overstates what the hole draws from the slab, most of all where its atom is bonded to the surface. A bond here is a distance within about 0.4 Å of the sum of two covalent radii.", "scale": "The calculation gives only differences, so each functional is made to match one measured line of each element, which no shift depends on: Si 2p3/2 at 107.1 eV in SiH4 gas (our estimate from the 107.3 eV that Ozaki et al., 2016 give for Si 2p, which we take for the doublet's centre); Br 3d5/2 at 77.36 eV in HBr gas (as given by Beach, 1985).", "known_errors": "Our lab check was on bare and ended faces of Si, Ge, diamond and SiC, small organic molecules on Si and Ge, and bare III–V faces. r²SCAN missed 31 measured shifts between two lines of one element in one sample by 0.12 eV on average, or 25% of their mean size (HSE06 by 0.12 eV and PBEsol by 0.14 eV), and by 0.6 at most, and had the right sign in 24 of the 25 of 0.2 eV or more. It missed 6 distances between lines of unlike elements by 0.17 eV on average, or 0.06% (HSE06 by 0.16 eV and PBEsol by 0.24 eV), and by 0.3 at most. In a change of those from one species or surface to another it missed by 0.23 eV, or 25% of the changes' mean size. That met our own marks. It had no case like this one, with such a species on this sort of substrate, so these values' errors may be larger. On the molecules by which we chose the PAW files, r²SCAN's shifts differed on average from those of all-electron PySCF, whose whole core relaxes, by 0.18 eV for Si (7%; 6 molecules; 0.11 eV in the final-state part alone) and 0.08 eV for Br (3%; 4 molecules; 0.01 eV in the final-state part alone). In tests on a few insulators and semiconductors, a line moved by 0.03 eV on average and 0.16 at most with the holes twice as far apart, at the same coverage (21 holes, in PBEsol); by 0.03 eV on average and 0.10 at most with a thicker slab (9 holes, in PBEsol); by 0.01 eV on average and 0.08 at most with a finer k-mesh (15 holes, in PBEsol); by 0.03 eV on average and 0.13 at most with a cutoff of 600 eV and exact projectors (9 holes, in r²SCAN). No shift of a surface species from a free molecule was checked against measurements, and such a one also has the error of the face's vacuum level. The lines are for this coverage, and include the field of the species in the other cells. In three PBEsol tests outside metals, a quarter of the coverage moved a line by 0.14 to 0.37 eV, or 14 to 27% of the species' change to the vacuum level. A line also depends on its structure: bonds 0.02 Å shorter moved one molecule's Hf 4f by 0.22 eV.", "substrate": {"about": "Its own lines are of a hole on one atom near the clean slab's middle, which is only 4 Å under its outermost atoms, moved by their initial-state shifts to the mean of that element's atoms there.", "binding_energy_eV": {"Si 2p3/2": {"r²SCAN": 104.24, "HSE06": 104.29, "PBEsol": 104.34}}, "standard_deviation_of_those_atoms'_levels_in_r²SCAN_eV": {"Si": 0.17}, "electronic_permittivity_in_the_slab's_middle_in_r²SCAN": 12.5, "change_of_the_vacuum_level_from_the_clean_face's_in_r²SCAN_eV": 0.13}, "lines": [{"line": "Si 2p3/2", "atom": "Si1", "which_is": "Si in Br3Si, bonded to 3 Br, and to Si of the surface", "atoms_like_it_with_itself": 1, "bond_lengths_ang": {"Br": [2.21, 2.21, 2.24], "surface Si": [2.32]}, "height_over_the_clean_face's_outermost_heavy_atom_ang": 1.8, "binding_energy_eV": {"r²SCAN": 107.09, "HSE06": 107.19, "PBEsol": 106.91}, "shifts": [{"from": "the substrate's own line", "eV": {"r²SCAN": 2.84, "HSE06": 2.9, "PBEsol": 2.57}, "initial-state_part_in_r²SCAN_eV": 2.2, "final-state_part_in_r²SCAN_eV": 0.64}, {"from": "free SiBr4's Si bonded to 4 Br", "eV": {"r²SCAN": -2.57, "HSE06": -2.55, "PBEsol": -2.56}, "initial-state_part_in_r²SCAN_eV": -0.69, "final-state_part_in_r²SCAN_eV": -1.88}], "in_r²SCAN": {"bader_charge_without_and_with_the_hole_e": [1.58, 0.63], "species'_gain_of_bader_electrons_with_the_hole": 0.53, "correction_for_the_hole's_images_already_included_eV": 2.75}}, {"line": "Br 3d5/2", "atom": "Br2", "which_is": "Br, bonded to Si of the surface", "atoms_like_it_with_itself": 1, "bond_lengths_ang": {"surface Si": [2.24]}, "height_over_the_clean_face's_outermost_heavy_atom_ang": 1.8, "binding_energy_eV": {"r²SCAN": 74.17, "HSE06": 74.12, "PBEsol": 74.12}, "shifts": [{"from": "free SiBr4's Br bonded to Si", "eV": {"r²SCAN": -2.37, "HSE06": -2.43, "PBEsol": -2.4}, "initial-state_part_in_r²SCAN_eV": -0.47, "final-state_part_in_r²SCAN_eV": -1.9}], "in_r²SCAN": {"bader_charge_without_and_with_the_hole_e": [-0.67, 0.02], "species'_gain_of_bader_electrons_with_the_hole": 0.09, "correction_for_the_hole's_images_already_included_eV": 2.66}}, {"line": "Br 3d5/2", "atom": "Br3", "which_is": "Br in Br3Si, bonded to Si", "atoms_like_it_with_itself": 3, "bond_lengths_ang": {"Si": [2.21]}, "height_over_the_clean_face's_outermost_heavy_atom_ang": 2.9, "binding_energy_eV": {"r²SCAN": 74.88, "HSE06": 74.86, "PBEsol": 74.79}, "shifts": [{"from": "free SiBr4's Br bonded to Si", "eV": {"r²SCAN": -1.66, "HSE06": -1.68, "PBEsol": -1.73}, "initial-state_part_in_r²SCAN_eV": -0.03, "final-state_part_in_r²SCAN_eV": -1.63}], "in_r²SCAN": {"bader_charge_without_and_with_the_hole_e": [-0.65, 0.05], "species'_gain_of_bader_electrons_with_the_hole": 0.31, "range_of_the_like_atoms'_initial-state_shifts_from_this_one_eV": [0.0, 0.1], "correction_for_the_hole's_images_already_included_eV": 2.92}}, {"line": "Si 2p3/2", "atom": "Si4", "which_is": "surface Si bonded to 3 Si, and to Si of the species", "atoms_like_it_with_itself": 1, "bond_lengths_ang": {"Si": [2.35, 2.35, 2.42], "species Si": [2.32]}, "height_over_the_clean_face's_outermost_heavy_atom_ang": -0.3, "binding_energy_eV": {"r²SCAN": 104.52, "HSE06": 104.61, "PBEsol": 104.6}, "shifts": [{"from": "the substrate's own line", "eV": {"r²SCAN": 0.28, "HSE06": 0.32, "PBEsol": 0.26}, "initial-state_part_in_r²SCAN_eV": 0.2, "final-state_part_in_r²SCAN_eV": 0.08}], "in_r²SCAN": {"bader_charge_without_and_with_the_hole_e": [0.33, -1.44], "correction_for_the_hole's_images_already_included_eV": 2.51}}, {"line": "Si 2p3/2", "atom": "Si5", "which_is": "surface Si bonded to 3 Si, and to Br of the species", "atoms_like_it_with_itself": 1, "bond_lengths_ang": {"Si": [2.36, 2.36, 2.42], "species Br": [2.24]}, "height_over_the_clean_face's_outermost_heavy_atom_ang": -0.3, "binding_energy_eV": {"r²SCAN": 105.03, "HSE06": 105.1, "PBEsol": 105.06}, "shifts": [{"from": "the substrate's own line", "eV": {"r²SCAN": 0.79, "HSE06": 0.81, "PBEsol": 0.71}, "initial-state_part_in_r²SCAN_eV": 0.63, "final-state_part_in_r²SCAN_eV": 0.16}], "in_r²SCAN": {"bader_charge_without_and_with_the_hole_e": [0.48, -0.7], "correction_for_the_hole's_images_already_included_eV": 2.48}}], "agreement_of_the_functionals": {"shifts_whose_sign_they_agree_on": 6, "shifts_whose_sign_they_disagree_on": 0, "their_mean_span": "0.10 eV, or 6% of the shifts' mean size"}, "clean_face's_top_atoms'_binding_energies_in_r²SCAN_eV": ["Si bonded to 3 Si, 0.0 Å deep: 103.74", "Si bonded to 4 Si, 1.5 Å deep: 104.27", "Si bonded to 3 Si, 0.7 Å deep: 104.46"], "structure": {"about": "In Å, with z along the outward normal. The atoms with lines are numbered, and the rest of the species and the slab's nearest atoms follow.", "cell_ang": [[10.872, 0.0, 0.0], [0.0, 10.872, 0.0], [0.0, 0.0, 23.0]], "atoms": ["Si1 0.00 0.00 0.00", "Br2 -2.94 2.93 -0.05", "Br3 -1.72 -0.86 1.10", "Si4 -0.65 0.64 -2.13", "Si5 -2.36 2.35 -2.14", "Br 1.58 -1.58 -0.10", "Br 0.85 1.72 1.10", "Si -1.50 -1.19 -3.32", "Si 1.19 1.50 -3.33", "Si -4.14 1.31 -3.28", "Si -1.31 4.13 -3.28", "Si 3.32 -3.32 -2.52", "Si -0.12 2.82 -4.81", "Si -2.82 0.11 -4.81"]}, "run_times": ["the ground state of a slab in VASP, in PBEsol and then r²SCAN, with its answer to a field (77 atoms): 566 s on 16 vCPUs (AMD EPYC).", "the ground state of a slab in VASP, in PBEsol and then r²SCAN and then HSE06 (77 atoms): 544 s on 16 vCPUs (AMD EPYC).", "a core hole of a slab in VASP, in PBEsol and then r²SCAN, 5 runs (77 atoms): 171 to 283 s each on 16 vCPUs (AMD EPYC, Intel Xeon).", "a core hole of a slab in VASP, in PBEsol and then r²SCAN and then HSE06, 5 runs (77 atoms): 285 to 422 s each on 16 vCPUs (AMD EPYC)."]}